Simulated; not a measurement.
{"formula": "CaMg5Cl12", "space_group": "C2/m", "property": "spin–orbit splittings at the band edges", "method": {"name": "r²SCAN with spin–orbit coupling", "program": "dft", "known_error": "In our tests on 11 semiconductors with no atom heavier than tellurium, r²SCAN's split-off energies were typically 5% under the measured ones (in Carrier and Wei, arXiv:cond-mat/0403409), while its gaps are usually too narrow, and its spin splittings have had only one test against measurement (Sakano et al., arXiv:1205.3005)."}, "notes": ["The bands, and so the gap, were made self-consistent with spin–orbit coupling, with no atom moved.", "The crystal has an inversion, which with time reversal keeps every level twofold, so no band's spins are split.", "The remaining notes are on the crystal's structure and ground state.", "The gap of a halide in r²SCAN+rVV10 is typically 25 to 35% too narrow, by our tests."], "values": {"r²SCAN_gap_without_the_coupling_eV": 6.28, "r²SCAN_gap_with_the_coupling_eV": 6.27, "valence_top_at": "Γ", "conduction_bottom_at": "Γ", "valence_spin_splitting_meV": 0, "valence_spin_splitting_coefficient_α_eV_Å": 0, "conduction_spin_splitting_meV": 0, "conduction_spin_splitting_coefficient_α_eV_Å": 0}, "structure": {"cell": {"a": 6.402, "b": 11.088, "c": 11.845, "beta": 100.38}, "sites": [["Ca", "2a", 0, 0, 0], ["Mg", "2d", 0, 0.5, 0.5], ["Mg", "4g", 0, 0.3333, 0], ["Mg", "4h", 0, 0.1667, 0.5], ["Cl", "4i", 0.1275, 0, 0.3841], ["Cl", "4i", 0.3171, 0, 0.8787], ["Cl", "8j", 0.1287, 0.3336, 0.3853], ["Cl", "8j", 0.2192, 0.1788, 0.1213]], "relaxed_in": "r²SCAN+rVV10", "starting_structure": "a calculated one from the Alexandria database"}, "ground_state": {"method": "r²SCAN+rVV10", "program": "dft", "energy_above_hull_meV_per_atom": 17, "magnetic_order": "none"}, "notes_on_the_results": {"notes": ["Without the coupling, neither edge is a threefold level that lies clear of the other bands, so no split-off energy is given."]}, "run_times": {"this_property": ["r²SCAN single point (18 atoms, 24 k-points): 12 s on 4 vCPUs (Intel Xeon).", "r²SCAN single point (18 atoms, 108 k-points): 9 s on 16 vCPUs (Intel Xeon).", "r²SCAN single point with band energies (18 atoms, 24 k-points, bands at 72 k-points): 10 s on 16 vCPUs (Intel Xeon).", "r²SCAN single point with band energies (18 atoms, 24 k-points, bands at 5 k-points): 20 s on 4 vCPUs (Intel Xeon).", "r²SCAN+SOC single point with band energies (18 atoms, 24 k-points, with a search for the band edges over many further k-points): 51 s on 16 vCPUs (Intel Xeon).", "Together these used 21 vCPU-minutes."]}}